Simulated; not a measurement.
{"material": "amorphous In₆₆Si₂₂Ge₁₂ oxide", "nominal_atomic_percent": {"Ge": 4.49, "In": 24.72, "O": 62.55, "Si": 8.24}, "how_its_cells_were_made": "The learned potential PET-MAD-S 1.6 cooled 6 melts of about 97 atoms (starting temperature 3700 to 4000 K) at 82 to 88 K/ps, with its pressure corrected to DFT's, to 45% of their starting temperature, and then to 300 K in a few ps. VASP, in r²SCAN+rVV10 without spin, then relaxed each glass's atoms and volume at 0 K. Springs kept the hot anions from pairing. So fast a quench leaves more disorder than a real glass has, and the composition may really crystallise or unmix.", "cells": 6, "density": {"method": "The volume that VASP's r²SCAN+rVV10 gave after the learned potential's quench.", "known_error": "It was 4% from the measured density (root mean square) in 45 oxide glasses and dense films.", "g_per_cm3": 5.57}, "thermal_conductivity": {"method": "Calculated by the harmonic theory of Allen and Feldman, in r²SCAN+rVV10 without spin, by our plane-wave PAW DFT code. That relaxed each cell's atoms again at its volume, to 0.003 eV/Å, and found its force constants by perturbation theory, at 500 eV and Γ. They were interpolated to 4×4×4 wavevectors, with the long-ranged forces of the Born charges. A mode's diffusivity sums its couplings to the others by the heat flux, and we gave that sum's delta function a Gaussian's standard deviation of 1.1 to 1.2 meV, which is four spacings of the lower half of the modes. The modes have Bose–Einstein statistics, and the structure is frozen at every temperature. Anharmonicity, the long free paths of sound waves, any electrons' heat and a film's interfaces are left out.", "known_error": "It usually reads low, and it failed its check on films. For about 55 bulk oxide glasses at room temperature, it gave a median 0.8 of the measured value, and 0.65 to 1.1 for eight in ten. About a quarter of those were measured as diffusivities, which we multiplied by our own heat capacities. For 19 oxide and nitride films the median was 0.8 too, but that range was 0.5 to 1.6, and it predicted the changes between one laboratory's films no better than assuming none. In–Zn and In–Ga–Zn oxides read 0.45 to 0.75, and no oxide of Hf or Zr could be checked. Other temperatures are nearly unchecked, and the cold values can be much lower still, as Si₃N₄'s was at 100 K.", "numerical_tests": "In tests on three to fourteen oxide cells each, other k-points, a higher cutoff or HSE06 moved the value at 300 K by under 2%. Twice the atoms moved Al₂O₃'s by 2%, and SiO₂'s by −1 ± 8%. VASP's force constants, with our own sum, agreed within 3% in two cells.", "at_300_k_w_per_m_k": 0.641, "its_standard_error_over_the_cells": 0.01, "by_cell_at_300_k_w_per_m_k": {"1": 0.64, "2": 0.674, "3": 0.687, "4": 0.607, "5": 0.603, "6": 0.638}, "thermal_diffusivity_at_300_k_mm2_per_s": 0.278, "by_temperature_w_per_m_k": {"100 K": 0.384, "150 K": 0.491, "200 K": 0.561, "250 K": 0.609, "300 K": 0.641, "400 K": 0.682, "500 K": 0.705, "600 K": 0.719}}, "minimum_thermal_conductivity": {"method": "Cahill and Pohl's formula, for comparison, with the speeds of sound from Voigt's averages of VASP's r²SCAN+rVV10 elastic constants. For those a learned potential proposed how the ions follow a strain.", "known_error": "For about 75 oxides and nitrides, the value at 300 K was a median 1.0 times the measured one, and 0.7 to 1.6 for eight in ten. Such cells' Young's moduli average about a fifth under the measured ones, so the speeds are probably a tenth low.", "longitudinal_and_transverse_speeds_km_per_s": [4.89, 2.5], "at_300_k_w_per_m_k": 0.89, "at_high_temperature_w_per_m_k": 0.99}, "thermodynamics": {"method": "Our harmonic sums over the same r²SCAN+rVV10 modes of our DFT code, at constant volume.", "known_error": "They weren't checked against measurements. They leave out anharmonicity, expansion, the glass transition and the configurational entropy.", "heat_capacity_j_per_g_k": {"100 K": 0.183, "150 K": 0.265, "200 K": 0.328, "250 K": 0.377, "300 K": 0.414, "400 K": 0.465, "500 K": 0.495, "600 K": 0.514}, "vibrational_entropy_at_300_k_j_per_k_and_mole_of_atoms": 20.1, "zero_point_energy_mev_per_atom": 73.3}, "vibrations": {"method": "Our sums over the same harmonic r²SCAN+rVV10 modes and Allen–Feldman diffusivities of our DFT code, with the cells pooled. A participation ratio is 1 where all atoms share a mode's energy equally.", "known_error": "They weren't checked against measurements. In four cells of various glasses, VASP's wavenumbers agreed within about 5 cm⁻¹ (root mean square). So small a cell describes the lowest band poorly, and overstates a localised mode's participation ratio.", "columns": ["per cent of the modes", "their mean diffusivity in mm²/s", "per cent of the conductivity at 300 K", "their mean participation ratio at Γ", "per cent of the infrared intensity at Γ, by the Born charges of every cell"], "by_wavenumber_per_cm": {"0 to 100": [10.7, 0.517, 26.9, 0.24, 1.4], "100 to 200": [19.7, 0.373, 34.7, 0.36, 6.1], "200 to 300": [14.9, 0.234, 15.4, 0.36, 9.2], "300 to 400": [11.7, 0.176, 8.1, 0.28, 10.0], "400 to 500": [11.5, 0.182, 7.0, 0.26, 16.2], "500 to 600": [10.4, 0.175, 5.3, 0.21, 13.1], "600 to 700": [6.1, 0.091, 1.3, 0.1, 7.8], "700 to 800": [4.5, 0.055, 0.5, 0.06, 7.1], "800 to 900": [4.3, 0.065, 0.4, 0.07, 10.2], "900 to 1000": [4.0, 0.086, 0.4, 0.07, 11.2], "1000 to 1100": [2.0, 0.077, 0.1, 0.05, 6.5], "1100 to 1200": [0.3, 0.043, 0.0, 0.02, 1.3]}}, "dielectric_response": {"method": "Perturbation theory in r²SCAN+rVV10 by our DFT code, on a shifted 2×2×2 mesh, with the ions' part from the harmonic modes at Γ. One soft mode can dominate that part in a cell, so these are medians over every cell.", "known_error": "These weren't themselves checked against measurements. In 356 oxide cells both constants were a median 2% above those of a method in VASP, whose static constant erred by about 25% against measured oxides. That one was 1.6 to 1.8 times too high for five of nine films with much La or Zr, and only 0.4 to 0.6 of the four highest measured constants, those of Nb₂O₅, SrTa₂O₆, LaLuO₃ and a bismuth borate.", "electronic_dielectric_constant": 3.64, "static_dielectric_constant": 12.6, "mean_born_charges_e": {"Ge": 3.38, "In": 3.23, "O": -1.96, "Si": 3.26}}, "run_times": ["r²SCAN+rVV10 relaxation, perturbation theory with a field and Allen–Feldman sums in our DFT code, 6 runs (96 to 99 atoms): 461 to 633 s each on 16 vCPUs (AMD EPYC)."]}